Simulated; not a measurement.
{"formula": "SrMgIn2Ga2", "space_group": "P-3m1", "property": "electric field gradients and quadrupole couplings", "method": {"name": "r²SCAN", "program": "dft", "known_error": "In our tests on 74 crystals, 83 quadrupole couplings of various elements lay typically 10% from the measured ones, and within 25% four times in five, though small ones can be far off."}, "notes": ["The gradients are for atoms at rest. Vzz is the tensor's principal value of largest size. A coupling is the size of eQVzz/h, for the isotope's tabulated quadrupole moment Q (Stone, IAEA, INDC(NDS)-0833, 2021).", "Spin–orbit coupling is left out, which can move the gradients at and beside In. In our tests it moved some heavy elements' by next to nothing, and Bi's in Bi₂Se₃ by over half."], "caution": "Some of these results are doubtful; see the notes after them.", "structure": {"cell": {"a": 4.816, "c": 7.285}, "sites": [["Sr", "1a", 0, 0, 0], ["Mg", "1b", 0, 0, 0.5], ["In", "2d", "1/3", "2/3", 0.2979], ["Ga", "2d", "1/3", "2/3", 0.7094]], "relaxed_in": "r²SCAN", "starting_structure": "a calculated one from the Alexandria database"}, "values": {"sites": {"Sr": {"Vzz_1e21_V_per_m2": -1.01, "asymmetry": 0.0, "isotope": "87Sr", "quadrupole_coupling_size_MHz": 7.41, "highest_NQR_line_MHz": 1.24}, "Mg": {"Vzz_1e21_V_per_m2": 0.08, "asymmetry": 0.0, "isotope": "25Mg", "quadrupole_coupling_size_MHz": 0.386, "highest_NQR_line_MHz": 0.116}, "In": {"Vzz_1e21_V_per_m2": 6.62, "asymmetry": 0.0, "isotope": "115In", "quadrupole_coupling_size_MHz": 124, "highest_NQR_line_MHz": 20.6}, "Ga": {"Vzz_1e21_V_per_m2": 3.28, "asymmetry": 0.0, "Vzz_axis": "along c (towards a neighbouring In)", "isotope": "69Ga", "quadrupole_coupling_size_MHz": 13.5, "highest_NQR_line_MHz": 6.77}}}, "ground_state": {"method": "r²SCAN", "program": "dft", "energy_above_hull_meV_per_atom": 88, "magnetic_order": "none"}, "notes_on_the_results": {"notes": ["At Ga, a coarser mesh of k-points changes the gradient by 8%.", "By Löwdin's projections, Ga's p orbital along the axis of Vzz holds 0.72 electrons, and the two across it 0.80 each on average. These counts move charge from anions to cations, so they compare only between sites with like neighbours, and to about 0.03 electron. In our tests an imbalance of under 0.2 electron followed the gradient poorly.", "At Sr, Mg and In, a coarser mesh of k-points may change the gradient by up to a quarter, or by 0.04 × 10²¹ V/m² where it is small."]}, "run_times": {"this_property": ["r²SCAN single point with electric field gradients (6 atoms, 3,179 k-points): 14 s on 16 vCPUs (AMD EPYC).", "r²SCAN single point with electric field gradients (6 atoms, 1,521 k-points): 21 s on 4 vCPUs (AMD EPYC).", "r²SCAN single point (6 atoms, 700 k-points): 13 s on 4 vCPUs (AMD EPYC).", "Together these used 6.0 vCPU-minutes."]}}